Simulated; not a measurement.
{"formula": "Li2GeO3", "space_group": "Cmc2_1", "property": "the phonon spectrum, its stability, and the vibrational entropy and zero-point energy", "method": {"name": "harmonic phonons, starting from the crystal as relaxed in r²SCAN", "program": "dft", "settings": {"functional": "r2SCAN"}, "run_in": "r²SCAN", "as_run": ["Harmonic phonons with r²SCAN, by frozen waves at 8 distinct wavevectors, interpolated by phonopy from a superlattice that is at least 10 Å across. The LO–TO splitting is from Born charges and ε∞ found by perturbation theory with r²SCAN."], "by_quantity": ["standard entropy: r²SCAN, harmonic, at 298 K", "heat capacity: r²SCAN, harmonic, at constant volume, at 298 K", "highest phonon at Γ without LO–TO splitting: r²SCAN, harmonic"], "in_general": "Force constants come from frozen waves, after relaxing the crystal again if the functional is another, and the LO–TO splitting from Born charges. Anharmonicity is left out, so a structure that heat keeps stable can have imaginary modes. Soft modes depend strongly on the cell, and therefore on the functional. Nine in ten simple crystals' entropies lie within 6% of measured ones (76 tests; CRC Handbook; Robie and Hemingway, 1995). The DFT code gives the forces and Born charges. Our own scripts find the force constants and frequencies at the calculated wavevectors. phonopy interpolates between them, and the scripts sum over its modes."}, "notes": ["Harmonic phonons with r²SCAN, by frozen waves at 8 distinct wavevectors, interpolated by phonopy from a superlattice that is at least 10 Å across. The LO–TO splitting is from Born charges and ε∞ found by perturbation theory with r²SCAN.", "Dispersion: every mode's frequency in cm⁻¹ along three lines from Γ, in the reciprocal axes of the conventional cell, up to the wave that doubles the primitive cell. A point with * is interpolated. At ζ = 0 the modes have the field of a long wave along that line."], "values": {"has_no_imaginary_phonon_by_r²SCAN": true, "lowest_optical_phonon_at_Γ_(negative_if_imaginary)_by_r²SCAN_in_cm⁻¹": 155, "highest_phonon_at_Γ_without_the_LO_shift_by_r²SCAN_in_cm⁻¹": 810, "lowest_phonon_among_the_waves_that_double_the_cell_(negative_if_imaginary)_by_r²SCAN_in_cm⁻¹": 96, "most_imaginary_phonon_(negative_or_0_if_there_is_none)_by_r²SCAN_in_cm⁻¹": 0, "top_of_the_phonon_spectrum_by_r²SCAN_in_cm⁻¹": 903, "mean_phonon_frequency_by_r²SCAN_in_cm⁻¹": 421, "ratio_of_the_lowest_phonon_gap's_upper_edge_to_its_lower_(1_if_there_is_no_gap)_by_r²SCAN": 1.11, "zero-point_energy_by_r²SCAN_in_meV_per_atom": 78.3, "vibrational_entropy_at_298_K_by_r²SCAN_in_J/(K·mol_of_atoms)": 15.5, "harmonic_heat_capacity_at_298_K_by_r²SCAN_in_J/(K·mol_of_atoms)": 17.6}, "structure": {"cell": {"a": 9.583, "b": 5.449, "c": 4.852}, "sites": [["Li", "8b", 0.1755, 0.158, 0], ["Ge", "4a", 0, 0.3209, 0.4912], ["O", "4a", 0, 0.3654, 0.862], ["O", "8b", 0.1532, 0.1814, 0.3973]], "relaxed_in": "r²SCAN", "starting_structure": "a measured one from the Crystallography Open Database"}, "notes_on_the_results": {"notes": ["Stability: no mode is imaginary at the wavevectors that were calculated, and the interpolation finds none between them, though it can miss a weak instability to a uniform strain.", "At Γ the optical modes are at 155, 173, 242, 252, 255, 266, 287, 295, 304, 324, 346, 368, 368, 372, 392, 396, 406, 437, 453, 461, 494, 497, 503, 504, 504, 504, 562, 680, 721, 795, 809, 809 and 810 cm⁻¹. That is without the field of a longitudinal wave, with which the highest is 903 cm⁻¹. No mode elsewhere is higher.", "On the zone's boundary, where a wave doubles the cell, the lowest mode at each point is 96 cm⁻¹ at q = (1, 0, 0), 97 cm⁻¹ at q = (1/2, 1/2, 0), 109 cm⁻¹ at q = (0, 0, 1/2), 127 cm⁻¹ at q = (1, 0, 1/2) and 129 cm⁻¹ at q = (1/2, 1/2, 1/2). The softest has 68% of its kinetic energy on Ge and 28% on O, and moves the atoms mostly along b. Here q is in the reciprocal axes of the conventional cell.", "Branches, with each element's share of their kinetic energy: 30 from 0 to 613 cm⁻¹ (43% O, 40% Li, 17% Ge); 2 from 680 to 780 cm⁻¹ (86% O, 11% Ge); 4 from 795 to 903 cm⁻¹ (85% O, 13% Ge). The widest gap between them spans 67 cm⁻¹. The lowest gap runs from 613 to 680 cm⁻¹, and the frequency of its upper edge is 1.11 times that of its lower edge.", "The mean frequency is 421 cm⁻¹. By element it is 419 for Li, 293 for Ge and 465 for O. At 298 K the root-mean-square displacement along one axis, averaged over all directions, is 0.108 Å for Li, 0.071 Å for Ge and 0.088 Å for O.", "The zero-point energy is 78.3 meV per atom, and the vibrational free energy, with it, is 58 meV per atom at 298 K, −14 at 600 K and −164 at 1000 K. At 298 K the entropy is 15.5 and the heat capacity at constant volume 17.6 J/(K·mol of atoms), which is 71% of 3R. These leave out anharmonicity and thermal expansion.", "Along (ζ, 0, 0), ζ = 0: 0 (×3), 155, 173, 242, 255, 257, 266, 287, 295, 304, 324, 346, 368, 372, 388, 392, 396, 423, 437, 453, 475, 494, 497, 503, 504, 504, 560, 562, 680, 721, 795, 809, 810, 903; ζ = 1/2*: 55, 61, 97, 152, 186, 218, 226, 236, 265, 282, 312, 314, 327, 344, 362, 367, 377, 391, 400, 420, 448, 457, 472, 489, 494, 496, 500, 507, 568, 572, 680, 723, 795, 808, 824, 893; ζ = 1: 96, 101, 124, 131, 188, 199, 211, 228, 248, 288, 312, 316, 329, 342, 365, 371, 377, 384, 401, 423, 451, 459, 468, 475, 491, 491, 502, 509, 573, 582, 681, 726, 796, 805, 845, 875.", "Along (0, ζ, 0), ζ = 0: 0 (×3), 155, 173, 242, 252, 255, 266, 290, 295, 304, 324, 346, 368, 372, 387, 396, 401, 406, 437, 453, 461, 494, 502, 503, 504, 504, 542, 613, 680, 779, 809, 809, 810, 832; ζ = 1/2*: 85, 106, 126, 135, 184, 198, 200, 208, 272, 286, 316, 322, 324, 343, 355, 361, 363, 380, 395, 422, 443, 458, 469, 488, 493, 500, 511, 537, 537, 610, 682, 772, 798, 805, 831, 840; ζ = 1: 96, 101, 124, 131, 188, 199, 211, 228, 248, 288, 312, 316, 329, 342, 365, 371, 377, 384, 401, 423, 451, 459, 468, 475, 491, 491, 502, 509, 573, 582, 681, 726, 796, 805, 845, 875.", "Along (0, 0, ζ), ζ = 0: 0 (×3), 155, 173, 242, 252, 255, 269, 287, 295, 304, 324, 368, 368, 372, 372, 392, 404, 406, 453, 461, 470, 497, 503, 503, 504, 504, 562, 575, 721, 762, 795, 809, 809, 831; ζ = 1/4*: 61, 66, 110, 144, 163, 191, 198, 220, 249, 299, 300, 306, 326, 342, 369, 389, 393, 397, 399, 405, 458, 458, 488, 500, 504, 510, 513, 515, 565, 575, 727, 757, 797, 808, 809, 824; ζ = 1/2: 109 (×2), 117 (×2), 147 (×2), 174 (×2), 278 (×2), 296 (×2), 345 (×2), 362 (×2), 392 (×2), 411 (×2), 461 (×2), 500 (×2), 518 (×2), 521 (×2), 570 (×2), 742 (×2), 808 (×2), 808 (×2)."]}, "run_times": {"this_calculation": ["r²SCAN single point, 23 runs (12 atoms, 128 k-points): 23 to 67 s each on 4 vCPUs (Intel Xeon), summing to 17 min.", "r²SCAN single point, 104 runs: from 9 s (24 atoms, 64 k-points) to 85 s (48 atoms, 32 k-points) on 16 vCPUs (Intel Xeon), summing to 46 min.", "r²SCAN DFPT permittivity and Born charges with their ground state (12 atoms, 96 k-points): 31 s on 16 vCPUs (Intel Xeon).", "phonopy, phonon spectrum and thermal properties from given force constants (12 atoms): 5 s on 4 vCPUs (AMD EPYC).", "phonopy, phonon dispersion from given force constants (12 atoms): 2 s on 4 vCPUs (AMD EPYC).", "Together these used 14 vCPU-hours."]}}